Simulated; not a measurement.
{"formula": "Co3TeO8", "space_group": "C2/c", "property": "relaxed structure and formation energy", "method": {"name": "r²SCAN+U+rVV10 (U = 2.3 eV on Co)", "program": "dft", "known_error": "On oxides and halides with a U in our tests, it missed measured formation enthalpies by 0.03 eV per atom and volumes by 2% on average. Its competing phases and elements may have used any of our builds. Put on one zero, their energies agreed within 0.13 meV per atom in nine of ten, but about one magnetic run in fifty ended in another state."}, "notes": ["The values with spin–orbit coupling rest on a further run, with no atom moved and the spins started along c. All the others leave it out.", "The hull is built from a list of measured and predicted phases of these elements, in the same method. Most of those were relaxed by a learned potential and then loosely by DFT, which in a few left the potential's cell as it was.", "The energies of the metals with a U, and of O₂, F₂ and Cl₂, each have a shift that is fitted to measured formation enthalpies.", "A label such as Co1 counts that element's sites, in the structure's order.", "The formation energy is relative to Co's fitted energy, trigonal Te and O₂'s fitted energy.", "In our tests on oxides, the gap in r²SCAN with a U missed measured ones by 0.5 eV on average, and was about as often too wide as too narrow.", "r²SCAN+U+rVV10 can choose the wrong magnetic order, or give one to a crystal that really has none."], "caution": "Some of these results are doubtful; see the notes after them.", "structure": {"cell": {"a": 9.468, "b": 5.74, "c": 9.989, "beta": 111.01}, "sites": [["Co", "4a", 0, 0, 0], ["Co", "4b", 0, 0.5, 0], ["Co", "4e", 0, 0.2466, 0.25], ["Te", "4e", 0, 0.7452, 0.25], ["O", "8f", 0.0996, 0.2436, 0.1152], ["O", "8f", 0.1102, 0.0007, 0.8727], ["O", "8f", 0.1109, 0.2487, 0.6188], ["O", "8f", 0.1109, 0.4945, 0.3713]], "relaxed_in": "r²SCAN+U+rVV10 (U = 2.3 eV on Co)", "before_relaxation": {"source": "a calculated one from the Alexandria database", "space_group": "P-1", "cell": {"a": 6.035, "b": 6.123, "c": 10.158, "alpha": 73.63, "beta": 88.92, "gamma": 60.55}, "sites": [["Co", "1a", 0, 0, 0], ["Co", "1b", 0, 0, 0.5], ["Co", "1d", 0.5, 0, 0], ["Co", "1f", 0.5, 0, 0.5], ["Co", "2i", 0.2447, 1, 0.249], ["Te", "2i", 0.2579, 0.0026, 0.75], ["O", "2i", 0.0862, 0.8113, 0.3618], ["O", "2i", 0.126, 0.7995, 0.8724], ["O", "2i", 0.1729, 0.1599, 0.3929], ["O", "2i", 0.1782, 0.2105, 0.8776], ["O", "2i", 0.3272, 0.8396, 0.1064], ["O", "2i", 0.3816, 0.7914, 0.6236], ["O", "2i", 0.3861, 0.2069, 0.6224], ["O", "2i", 0.3976, 0.19, 0.1322]]}}, "values": {"formation_energy_eV_per_atom": -0.998, "energy_above_hull_meV_per_atom": 141, "band_gap_eV": 1.04, "gap_is_direct": false, "least_direct_gap_eV": 1.06, "density_g_per_cm3": 5.67, "volume_Å3_per_atom": 10.56, "magnetic_order": "ferromagnetic", "kind_of_order_is_decided_in_this_method": false, "net_moment_μB_per_formula_unit": 1.0, "formation_energy_with_spin_orbit_eV_per_atom": -0.993, "band_gap_with_spin_orbit_eV": 1.02, "dimensions_of_bonding": 2, "is_polar": false, "nearest_neighbours_Å": {"Co–O": 1.84, "Te–O": 1.93}, "neighbours": {"Co1 and Co3": "6 O at 1.84 to 1.92 Å [CoO₆ octahedron, angles 81 to 99°]", "Co2": "6 O (2 at 1.90, 2 at 1.92 and 2 at 1.93 Å) [CoO₆ octahedron, angles 81 to 99°]", "Te": "6 O (2 at 1.93 and 4 at 1.95 Å) [TeO₆ octahedron, angles 82 to 98°]", "O1": "3 Co (1 at 1.84 and 2 at 1.90 Å)", "O2, O3 and O4": "2 Co at 1.91 to 1.93 Å and 1 Te at 1.93 to 1.95 Å"}, "shortest_distances_of_other_pairs_Å": {"Co–Co": 2.87}, "lowest_mixture_of_other_formulas": [{"formula": "Co2TeO6", "space_group": "P4_2/mnm", "share_of_atoms": 0.75, "formation_energy_eV_per_atom": -1.184, "structure_is_by_analogy": true}, {"formula": "Co3O4", "space_group": "Fd-3m", "share_of_atoms": 0.194, "formation_energy_eV_per_atom": -1.294, "structure_is_from": "the Materials Project"}, {"formula": "O2", "share_of_atoms": 0.056}], "energy_above_that_mixture_meV_per_atom": 141}, "notes_on_the_results": {"notes": ["DFT reaches this structure both by itself and after a learned potential has taken the relaxation's first steps. No distortion of lower symmetry was looked for, except any that an order of spins or orbitals brings, so the crystal may be unstable against one.", "Another state ties with parallel spins, which are shown by convention.", "The crystal's relaxation began in space group P-1 with 24 atoms in the primitive cell, and ended within 0.03 Å of the higher symmetry of space group C2/c.", "Through its 6 O, each Co shares edges with 4 Co and 2 Te. Through its 6 O, Te shares edges with 6 Co.", "The strongest bonds, judged by their lengths, form layers, and the shortest contact between those is O–O at 2.95 Å.", "Another structure of this formula, one from the Materials Project in space group P6_3mc, lies 45 meV per atom below the crystal. That structure has a formation energy of −1.043 eV per atom and 10.1 Å³ per atom, and is listed with 24 atoms in its primitive cell. On its own mesh of k-points, that structure's gap is 0.6 eV in r²SCAN+U+rVV10 (a full calculation may find another magnetic order, and a gap that differs by about 1 eV).", "The magnetic order is undecided, since the lowest states are too close to rank with confidence.", "Occupations of the d shells' natural orbitals, out of 1 for each spin, with U = 2.3 eV on Co: Co2, 0.99 × 2, 0.98, 0.36, 0.31 in both spins; Co1, majority 1.00 × 2, 0.99, 0.53, 0.50 and minority 0.99 × 2, 0.50, 0.36, 0.26; Co3, 0.99 × 3, 0.35, 0.32 in both spins.", "The electrons with a U may settle in several states, and this is the lowest that a search found in this cell.", "The band gap is indirect, from the zone-boundary point k = (0.5, 0.5, 0) to Γ. Both edges of the gap belong to the minority spin. The least direct gap within one spin lies at the zone-boundary point k = (0.5, 0.5, 0). Here k is in the reciprocal axes of the conventional cell."]}, "run_times": {"relaxation_and_ground_state": ["The learned potential PET-OMat, first guess at the structure, which DFT may not use (24 atoms): 10 s on 4 vCPUs (AMD EPYC).", "r²SCAN+U+rVV10 single point, 65 runs: from 7 s (24 atoms, 90 k-points, light settings) to 4.1 min (48 atoms, 45 k-points, spin-polarised, light settings) on 16 vCPUs, summing to 55 min.", "r²SCAN+U+rVV10 single point, 3 runs (24 atoms, light settings): from 6 s (32 k-points) to 16 s (24 k-points, spin-polarised) on 4 vCPUs (AMD EPYC), summing to 31 s.", "r²SCAN+U+rVV10 search for the lowest filling of the orbitals, 6 runs (24 atoms, spin-polarised, light settings): from 58 s (15 k-points) to 32 min (12 k-points) on 4 vCPUs, summing to 84 min.", "r²SCAN+U+rVV10 search for the lowest filling of the orbitals (48 atoms, 9 k-points, spin-polarised, light settings): 69 s on 16 vCPUs (Intel Xeon).", "r²SCAN+U+rVV10 relaxation, 34 runs: from 20 s (24 atoms, 90 k-points, 8 steps) to 13 min (24 atoms, 168 k-points, spin-polarised, 12 steps) on 16 vCPUs, summing to 83 min.", "r²SCAN+U+rVV10 single point, 2 runs (spin-polarised): 2.0 min (48 atoms, 54 k-points, light settings) and 6.7 min (24 atoms, 40 k-points) on 16 vCPUs.", "r²SCAN+U+rVV10 single point with band energies, 3 runs (24 atoms, spin-polarised): from 12 s (30 k-points, bands at 14 k-points) to 2.1 min (160 k-points, bands at 91 k-points) on 16 vCPUs (Intel Xeon), summing to 2.8 min.", "r²SCAN+U+rVV10+SOC single point with band energies (24 atoms, 30 k-points, bands at 14 k-points): 41 s on 16 vCPUs (Intel Xeon).", "Together these used 46 vCPU-hours."]}}